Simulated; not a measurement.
{"formula": "SmPtF7", "space_group": "P2_1/c", "property": "refractive index and optical absorption", "method": {"name": "r²SCAN by independent particles, moved to HSE06's gap, without excitons, local fields, phonons or spin–orbit coupling", "program": "our DFT code"}, "notes": ["If p, d or f levels of Pt form a band edge, spin–orbit coupling mixes them, which can brighten a weak or forbidden transition, though not one that parity forbids. The 4f electrons of Sm are held in the core, so every transition from or to them is missing, and the real crystal can absorb light below these onsets.", "If this gap lies between the filled and the empty d levels of Pt, excitations within that shell can absorb light far below it.", "The onsets share the error of HSE06's gap. We have no test on such crystals, and in our tests on nine compounds of Pd, Pt or Ir without moments, none an oxide, fluoride or chloride, HSE06 missed the measured gap by 0.3 eV on average, either way.", "The remaining notes are on the crystal's structure and ground state.", "Sm is calculated as trivalent, with its 4f electrons held in the core, so their moment and levels are left out. Its PAW file is pslibrary's, regenerated with an added f projector that was set by agreement with VASP.", "Sm's empty 4f level may really lie below the conduction band, and narrow the gap.", "The gap in r²SCAN is usually too narrow, unless a real 4f level lies inside it.", "With spin–orbit coupling a gap in r²SCAN is usually too narrow, so it needn't be nearer the real one than the gap without.", "The ground state's values with spin–orbit coupling are our DFT code's without it, plus the changes that VASP finds in r²SCAN, since our DFT code can't add it with our PAW files that hold 4f electrons in the core."], "caution": "Some of these results are doubtful; see the notes after them.", "structure": {"cell": {"a": 8.976, "b": 5.51, "c": 12.068, "beta": 118.13}, "sites": [["Sm", "4e", 0.1878, 0.2389, 0.2639], ["Pt", "4e", 0.2724, 0.7434, 0.0421], ["F", "4e", 0.0279, 0.744, 0.9502], ["F", "4e", 0.0364, 0.602, 0.7306], ["F", "4e", 0.2582, 0.5586, 0.1734], ["F", "4e", 0.2737, 0.037, 0.1308], ["F", "4e", 0.2782, 0.0565, 0.4597], ["F", "4e", 0.2916, 0.5668, 0.4141], ["F", "4e", 0.4834, 0.2316, 0.362]], "relaxed_in": "r²SCAN", "starting_structure": "a calculated one from the Materials Project"}, "values": {"refractive_index_at_long_wavelengths": 1.62, "electronic_permittivity": 2.61, "refractive_index_at_589_nm": 1.63, "refractive_index_at_589_nm_by_polarisation": {"along b": 1.63, "nearly perpendicular to the ab plane": 1.63, "at 5° from a": 1.64}, "birefringence_at_long_wavelengths": 0.013, "birefringence_at_589_nm": 0.014, "abbe_number": 49, "onset_of_direct_absorption_at_1_per_μm_eV": 4.89, "onset_above_band_gap_eV": 0.19, "onset_of_direct_absorption_at_10_per_μm_eV": 7.1, "direct_absorption_at_589_nm_per_μm": 0, "efficiency_of_an_ideal_solar_cell_0.5_μm_thick_by_direct_absorption_percent": 0.0}, "ground_state": {"method": "r²SCAN", "program": "our DFT code", "energy_above_hull_meV_per_atom": 0, "magnetic_order_without_4f_moments": "none"}, "notes_on_the_results": {"notes": ["Every transition is moved up by 1.69 eV, which makes the least direct gap 4.71 eV, as in HSE06. That is also its band gap, to within 0.02 eV.", "The transition across r²SCAN's least direct gap, at Γ, is forbidden or nearly so: its Kane energy 2|p|²/m is under 0.01 eV. The first transition at that point whose mean Kane energy is 1 eV or more lies 2.98 eV higher.", "The polarisations' onsets lie close together: their spread, from where one reaches 1 per μm to where all do, is 0.02 eV.", "Up to 12 eV, the mean ε₂, smoothed by 0.1 eV, has peaks of 0.51 at 5.2 eV, 2.9 at 7.8 eV, 9.1 at 9.2 eV and 0.53 at 10.0 eV.", "Spin–orbit coupling, which is left out, narrows the least direct gap by an estimated 0.21 eV, and may move the onsets by as much.", "The remaining notes are on the crystal's structure and ground state.", "The ground state's band edges weren't searched for again with spin–orbit coupling, so its gap with that may be too wide."], "on_the_method": {"known_error": "We have no test with 4f electrons held in the core, and in our tests on 54 other crystals with direct gaps over 1.2 eV, it missed the refractive index measured below the gap by 3% on average."}}, "run_times": {"this_property": ["Our DFT code, HSE06 single point with band energies (36 atoms, 12 k-points, bands at 8 k-points): 6.8 min on 16 vCPUs (AMD EPYC).", "Our DFT code, r²SCAN single point with independent-particle optics, 2 runs (36 atoms, 36 k-points): 24 s (1 k-point for the optics, 98 empty bands) and 5.2 min (151 empty bands, k·p interpolation between the k-points) on 16 vCPUs (AMD EPYC).", "Together these used 3.3 vCPU-hours."]}}